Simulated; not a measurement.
{"formula": "AgGaAl6", "space_group": "P4/mmm", "property": "relaxed structure and formation energy", "method": {"name": "r²SCAN", "program": "dft", "known_error": "On alloys and other crystals with few anions or none in our tests, it missed measured formation enthalpies by 0.05 eV per atom and volumes by 1.5% on average. Its competing phases and elements may have used any of our builds. Put on one zero, their energies agreed within 0.13 meV per atom in nine of ten, but about one magnetic run in fifty ended in another state."}, "notes": ["A learned potential took the relaxation's first steps, and DFT finished it. No distortion of lower symmetry was looked for, except any that an order of spins or orbitals brings, so the crystal may be unstable against one.", "The hull is built from a list of measured and predicted phases of these elements, in the same method. Most of those were relaxed by a learned potential and then loosely by DFT, which in a few left the potential's cell as it was.", "In our tests the cohesive energies of 22 transition metals missed by 0.4 eV per atom on average, and a compound carries its elements' errors in proportion.", "The states at the Fermi level are averaged over about 0.1 eV.", "A label such as Al1 counts that element's sites, in the structure's order.", "The formation energy is relative to fcc Ag, α-Ga and fcc Al.", "Our list of phases has no other structure of this formula, so none was compared."], "structure": {"cell": {"a": 4.963, "c": 5.458}, "sites": [["Ag", "1a", 0, 0, 0], ["Ga", "1b", 0, 0, 0.5], ["Al", "1c", 0.5, 0.5, 0], ["Al", "1d", 0.5, 0.5, 0.5], ["Al", "4i", 0, 0.5, 0.2522]], "relaxed_in": "r²SCAN", "before_relaxation": {"source": "a calculated one from the Alexandria database", "space_group": "P4/mmm", "cell": {"a": 5.016, "c": 5.522}, "sites": [["Ag", "1a", 0, 0, 0], ["Ga", "1b", 0, 0, 0.5], ["Al", "1c", 0.5, 0.5, 0], ["Al", "1d", 0.5, 0.5, 0.5], ["Al", "4i", 0, 0.5, 0.2504]]}}, "values": {"formation_energy_eV_per_atom": 0.131, "energy_above_hull_meV_per_atom": 142, "cohesive_energy_eV_per_atom": 3.28, "band_gap_eV": 0.0, "states_at_fermi_level_per_eV_per_atom": 0.4, "unenhanced_sommerfeld_coefficient_mJ_per_K2_per_mol_of_atoms": 0.94, "density_g_per_cm3": 4.19, "volume_Å3_per_atom": 16.81, "magnetic_order": "none", "dimensions_of_bonding": 3, "is_polar": false, "nearest_neighbours_Å": {"Al–Al": 2.7, "Ag–Ga": 2.73}, "neighbours": {"Ag": "2 Ga at 2.73 Å and 8 Al at 2.84 Å", "Ga": "2 Ag at 2.73 Å and 8 Al at 2.83 Å", "Al1": "10 Al (2 at 2.73 and 8 at 2.84 Å)", "Al2": "10 Al (2 at 2.73 and 8 at 2.83 Å)", "Al3": "6 Al at 2.70 to 2.84 Å, 2 Ga at 2.83 Å and 2 Ag at 2.84 Å"}, "lowest_mixture_of_other_formulas": [{"formula": "Al", "share_of_atoms": 0.625}, {"formula": "AgAl", "space_group": "Pmmn", "share_of_atoms": 0.25, "formation_energy_eV_per_atom": -0.043, "structure_is_from": "Alexandria"}, {"formula": "Ga", "share_of_atoms": 0.125}], "energy_above_that_mixture_meV_per_atom": 142}, "notes_on_the_results": {"notes": ["No moments survive from a start with parallel spins."]}, "run_times": {"relaxation_and_ground_state": ["The learned potential PET-MAD, first guess at the structure, which DFT may not use (8 atoms): 9 s on 4 vCPUs (Intel Xeon).", "r²SCAN single point, 4 runs (8 atoms): from 6 s (250 k-points, light settings) to 10 s (600 k-points) on 4 vCPUs (AMD EPYC), summing to 31 s.", "r²SCAN relaxation (8 atoms, 288 k-points, 5 steps): 11 s on 4 vCPUs (AMD EPYC).", "r²SCAN relaxation (8 atoms, 600 k-points, 6 steps): 9 s on 16 vCPUs (AMD EPYC).", "r²SCAN single point with band energies (8 atoms, 320 k-points, bands at 160 k-points): 11 s on 4 vCPUs (AMD EPYC).", "Together these used 6.5 vCPU-minutes."]}}